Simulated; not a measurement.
{"material": "Rh(111) on HfO₂(100) (polar orthorhombic hafnia structure)", "family": "metal films on oxides and halides", "design": {"metal": "Rh(111)", "substrate": "o-HfO2(100)"}, "interface": "Rh(111) on HfO₂(100) (polar orthorhombic hafnia structure)", "metal_structure": "fcc", "model": "A clean film on a clean face, at 0 K. It is strained to a common cell with at least six of its atoms to a layer, and never to a smaller one or a multiple of that, even where the two lattices match, so it usually meets the face at many different sites. The work of adhesion is the work to part them, or twice the metal's surface energy if that is less. The contact angle follows from it by the Young–Dupré equation.", "method": "r²SCAN+rVV10 with PAW at 450 eV, in the DFT code. The learned potential PET-MAD searched for the face's reconstruction and the film's placing, and DFT relaxed the lowest that it found, with the ceramic's lower half held and the film's outer layers rigid. There is no dipole correction. Each material's crystal and surface energy, and an insulator's band edges, were calculated once beforehand, and aren't among this design's timed runs.", "check_against_measurements": {"summary": "The work of adhesion was compared with published wetting, mostly read at second hand (Harding 1970, Ogino 1973, Li 1992, Gladkikh 2015, and others). Nearly all is of liquid drops, whose works were divided by 0.78, the median ratio of the liquids' measured tensions to the calculated surface energies. On 46 pairs, changes were 0.73 J/m² off, against 0.84 for predicting none, but changes of substrate alone were no better than predicting none, and Fe, Co and Ni on silica came out about 1 J/m² too low. So the least change is supported only for a change of metal. A single contact angle, fitted to all pairs, does better, at 0.60. Pairs that reacted in the laboratory were left out, though some are allowed here, such as Ti on MgO. The angle was not scored, and the height and the barrier are unchecked. Three pairs that were found later, on Y₂O₃ and BaTiO₃, were missed by 0.4 to 0.6 J/m², and leave those figures nearly as they are. Only 16 of the listed crystals were compared, so the rest are unchecked, as are films of Sb, Bi and compounds.", "properties": {"work of adhesion": {"bar": "missed, with an error in a change of 0.73 J/m² where at most 0.45 was allowed, and 73% of signs right where 80% were needed", "least_change_taken_as_resolved": "0.8 J/m²"}}, "failed": {"a work of adhesion's change between two substrates": "an error in a change of 0.68 J/m², against a bar of 0.45 and 0.60 for predicting no change"}}, "known_limit": "The work to part is the strained film's, while the metal's surface energy is the unstrained one. The contact angle, the cap on the work of adhesion and any interface energy therefore mix the two, and may be biased where the strain changes the film's area by over 5%, as it does in this cell. The size of that bias wasn't calculated.", "work_of_adhesion_J_per_m2": 1.62, "work_to_part_J_per_m2": 1.62, "work_to_part_before_sides_relax_J_per_m2": 2.03, "work_to_part_by_PET_MAD_J_per_m2": 1.1, "given_back_as_sides_relax_J_per_m2": {"film": 0.06, "ceramic": 0.35}, "contact_angle_degrees": 113, "metal_surface_energy_J_per_m2": 2.67, "ceramic_surface_energy_mean_of_both_faces_J_per_m2": 1.98, "first_layer_above_highest_ceramic_atom_angstrom": 1.64, "first_layer_to_nearest_ceramic_atom": {"Rh–O": {"least_angstrom": 1.98, "mean_angstrom": 2.41, "film_atoms": 15, "film_atoms_near_the_least": 8, "near_means_within_angstrom": 0.35}, "Rh–Hf": {"least_angstrom": 2.73, "mean_angstrom": 3.12, "film_atoms": 15, "film_atoms_near_the_least": 6, "near_means_within_angstrom": 0.35}}, "in_the_top_angstrom_of_a_cell_of_the_bare_face": "2 O and 1 Hf", "area_angstrom2": 101.3, "film_principal_strains": [0.0627, 0.0222], "angle_as_laid_between_film_shortest_in_plane_bond_and_face_shortest_repeat_degrees": 14.0, "k_mesh": [3, 3, 1], "electron_barrier_with_HSE06_edges_eV": 2.46, "ceramic_HSE06_gap_on_its_mesh_eV": 6.14, "barrier_range_over_the_middle_atoms_eV": 0.36, "barrier_definition": "The bulk's HSE06 conduction edge, lined up on the electrostatic potential at the slab's middle atoms, less the slab's r²SCAN+rVV10 Fermi level. The range is the span of those atoms' line-ups. That span is between single sites of a thin, relaxed slab, and isn't the mean's error. In 173 test designs the innermost atoms alone moved the mean by at most about 0.25 eV.", "bulk_HSE06_and_r2SCAN_edges_seconds_on_16_CPUs": 103, "crystals": ["HfO₂ is indexed in Pca21, with a = 5.230 Å, b = 5.018 Å, c = 5.045 Å, as DFT relaxed it. It started from the Materials Project's entry mp-685097, which PET-MAD relaxed first."], "structure_relaxed_by_PET_MAD": {"cell_angstrom": [[10.036, 0.0, 0.0], [0.0, 10.09, 0.0], [0.0, 0.0, 29.255]], "elements": ["O", "O", "O", "O", "O", "O", "O", "O", "Hf", "Hf", "Hf", "Hf", "Hf", "Hf", "Hf", "Hf", "O", "O", "O", "O", "O", "O", "O", "O", "O", "O", "O", "O", "O", "O", "O", "O", "Hf", "Hf", "Hf", "Hf", "Hf", "Hf", "Hf", "Hf", "O", "O", "O", "O", "O", "O", "O", "O", "O", "O", "O", "O", "O", "O", "O", "O", "Hf", "Hf", "Hf", "Hf", "Hf", "Hf", "Hf", "Hf", "O", "O", "O", "O", "O", "O", "O", "O", "O", "O", "O", "O", "O", "O", "O", "O", "Hf", "Hf", "Hf", "Hf", "Hf", "Hf", "Hf", "Hf", "O", "O", "O", "O", "O", "O", "O", "O", "Rh", "Rh", "Rh", "Rh", "Rh", "Rh", "Rh", "Rh", "Rh", "Rh", "Rh", "Rh", "Rh", "Rh", "Rh", "Rh", "Rh", "Rh", "Rh", "Rh", "Rh", "Rh", "Rh", "Rh", "Rh", "Rh", "Rh", "Rh", "Rh", "Rh", "Rh", "Rh", "Rh", "Rh", "Rh", "Rh", "Rh", "Rh", "Rh", "Rh", "Rh", "Rh", "Rh", "Rh", "Rh", "Rh", "Rh", "Rh", "Rh", "Rh", "Rh", "Rh", "Rh", "Rh", "Rh", "Rh", "Rh", "Rh", "Rh", "Rh"], "positions_angstrom": [[5.047, 1.264, 5.5], [5.047, 6.309, 5.5], [0.029, 1.264, 5.5], [0.029, 6.309, 5.5], [2.472, 3.974, 5.725], [2.472, 9.019, 5.725], [7.49, 3.974, 5.725], [7.49, 9.019, 5.725], [1.206, 2.541, 6.446], [1.206, 7.586, 6.446], [6.223, 2.541, 6.446], [6.223, 7.586, 6.446], [3.811, 5.145, 6.627], [3.811, 0.1, 6.627], [8.829, 5.145, 6.627], [8.829, 0.1, 6.627], [2.745, 1.667, 7.285], [2.745, 6.712, 7.285], [7.763, 1.667, 7.285], [7.763, 6.712, 7.285], [0.121, 3.818, 7.59], [0.121, 8.863, 7.59], [5.139, 3.818, 7.59], [5.139, 8.863, 7.59], [0.131, 1.307, 8.073], [0.131, 6.352, 8.073], [5.148, 1.307, 8.073], [5.148, 6.352, 8.073], [2.789, 4.288, 8.456], [2.789, 9.333, 8.456], [7.807, 4.288, 8.456], [7.807, 9.333, 8.456], [3.814, 2.564, 9.026], [3.814, 7.609, 9.026], [8.832, 2.564, 9.026], [8.832, 7.609, 9.026], [1.154, 5.08, 9.335], [1.154, 0.035, 9.335], [6.172, 5.08, 9.335], [6.172, 0.035, 9.335], [2.147, 1.83, 9.875], [2.147, 6.874, 9.875], [7.165, 1.83, 9.875], [7.165, 6.874, 9.875], [4.814, 3.781, 10.414], [4.814, 8.826, 10.414], [9.832, 3.781, 10.414], [9.832, 8.826, 10.414], [4.814, 1.258, 10.576], [4.814, 6.303, 10.576], [9.832, 1.258, 10.576], [9.832, 6.303, 10.576], [2.172, 4.331, 11.144], [2.156, 9.367, 11.118], [7.185, 4.292, 11.096], [7.186, 9.352, 11.088], [1.16, 2.541, 11.62], [1.155, 7.584, 11.625], [6.163, 2.548, 11.624], [6.185, 7.62, 11.622], [3.833, 5.096, 11.972], [3.822, 0.012, 11.948], [8.841, 5.043, 11.934], [8.86, 0.011, 11.938], [2.796, 1.777, 12.551], [2.778, 6.812, 12.599], [7.765, 1.686, 12.586], [7.729, 6.715, 12.567], [0.134, 3.784, 12.935], [0.118, 8.822, 12.937], [5.124, 3.802, 12.929], [5.085, 8.783, 12.947], [0.139, 1.248, 13.362], [0.101, 6.288, 13.304], [5.14, 1.241, 13.334], [5.081, 6.27, 13.592], [2.827, 4.3, 13.824], [2.758, 9.318, 13.768], [7.777, 4.161, 13.718], [7.7, 9.152, 13.631], [3.807, 2.586, 14.277], [3.726, 7.646, 14.398], [8.822, 2.547, 14.296], [8.81, 7.596, 14.245], [1.17, 5.064, 14.548], [1.182, 0.028, 14.645], [6.242, 4.991, 14.672], [6.226, 0.01, 14.517], [2.353, 1.611, 15.245], [2.082, 6.76, 15.232], [7.608, 1.285, 15.288], [7.686, 6.346, 15.322], [5.373, 3.278, 15.361], [5.013, 8.854, 15.498], [0.108, 3.62, 15.416], [-0.179, 8.86, 15.417], [12.663, 11.993, 17.288], [10.037, 11.35, 17.371], [17.407, 10.781, 17.293], [14.706, 9.99, 17.299], [13.399, 14.755, 17.361], [10.65, 14.025, 17.351], [7.987, 13.424, 17.404], [15.364, 12.783, 17.327], [14.067, 17.357, 17.404], [11.46, 16.727, 17.258], [8.623, 16.102, 17.276], [15.983, 15.436, 17.407], [12.055, 9.337, 17.372], [9.413, 18.793, 17.373], [16.733, 18.112, 17.38], [14.265, 11.528, 19.364], [11.587, 10.901, 19.473], [8.892, 10.238, 19.453], [16.293, 9.605, 19.413], [14.89, 14.249, 19.489], [12.219, 13.572, 19.414], [9.553, 12.931, 19.496], [16.885, 12.268, 19.461], [15.604, 16.989, 19.515], [12.902, 16.271, 19.468], [10.194, 15.667, 19.354], [17.604, 14.961, 19.483], [13.594, 18.977, 19.494], [10.914, 18.274, 19.462], [8.239, 17.668, 19.42], [15.796, 11.112, 21.568], [13.12, 10.439, 21.568], [10.443, 9.766, 21.568], [7.767, 9.094, 21.568], [16.465, 13.802, 21.568], [13.789, 13.13, 21.568], [11.112, 12.457, 21.568], [8.436, 11.784, 21.568], [17.134, 16.493, 21.568], [14.458, 15.82, 21.568], [11.782, 15.148, 21.568], [9.105, 14.475, 21.568], [15.127, 18.511, 21.568], [12.451, 17.838, 21.568], [9.774, 17.166, 21.568], [12.674, 12.008, 23.755], [9.997, 11.336, 23.755], [17.357, 10.663, 23.755], [14.681, 9.991, 23.755], [13.343, 14.699, 23.755], [10.666, 14.026, 23.755], [7.99, 13.354, 23.755], [15.35, 12.681, 23.755], [14.012, 17.39, 23.755], [11.336, 16.717, 23.755], [8.659, 16.044, 23.755], [16.019, 15.372, 23.755], [12.004, 9.318, 23.755], [9.328, 18.735, 23.755], [16.688, 18.062, 23.755]]}, "structure_relaxed_by_DFT": {"cell_angstrom": [[10.036, 0.0, 0.0], [0.0, 10.09, 0.0], [0.0, 0.0, 29.255]], "elements": ["O", "O", "O", "O", "O", "O", "O", "O", "Hf", "Hf", "Hf", "Hf", "Hf", "Hf", "Hf", "Hf", "O", "O", "O", "O", "O", "O", "O", "O", "O", "O", "O", "O", "O", "O", "O", "O", "Hf", "Hf", "Hf", "Hf", "Hf", "Hf", "Hf", "Hf", "O", "O", "O", "O", "O", "O", "O", "O", "O", "O", "O", "O", "O", "O", "O", "O", "Hf", "Hf", "Hf", "Hf", "Hf", "Hf", "Hf", "Hf", "O", "O", "O", "O", "O", "O", "O", "O", "O", "O", "O", "O", "O", "O", "O", "O", "Hf", "Hf", "Hf", "Hf", "Hf", "Hf", "Hf", "Hf", "O", "O", "O", "O", "O", "O", "O", "O", "Rh", "Rh", "Rh", "Rh", "Rh", "Rh", "Rh", "Rh", "Rh", "Rh", "Rh", "Rh", "Rh", "Rh", "Rh", "Rh", "Rh", "Rh", "Rh", "Rh", "Rh", "Rh", "Rh", "Rh", "Rh", "Rh", "Rh", "Rh", "Rh", "Rh", "Rh", "Rh", "Rh", "Rh", "Rh", "Rh", "Rh", "Rh", "Rh", "Rh", "Rh", "Rh", "Rh", "Rh", "Rh", "Rh", "Rh", "Rh", "Rh", "Rh", "Rh", "Rh", "Rh", "Rh", "Rh", "Rh", "Rh", "Rh", "Rh", "Rh"], "positions_angstrom": [[5.047, 1.264, 5.5], [5.047, 6.309, 5.5], [0.029, 1.264, 5.5], [0.029, 6.309, 5.5], [2.472, 3.974, 5.725], [2.472, 9.019, 5.725], [7.49, 3.974, 5.725], [7.49, 9.019, 5.725], [1.206, 2.541, 6.446], [1.206, 7.586, 6.446], [6.223, 2.541, 6.446], [6.223, 7.586, 6.446], [3.811, 5.145, 6.627], [3.811, 0.1, 6.627], [8.829, 5.145, 6.627], [8.829, 0.1, 6.627], [2.745, 1.667, 7.285], [2.745, 6.712, 7.285], [7.763, 1.667, 7.285], [7.763, 6.712, 7.285], [0.121, 3.818, 7.59], [0.121, 8.863, 7.59], [5.139, 3.818, 7.59], [5.139, 8.863, 7.59], [0.131, 1.307, 8.073], [0.131, 6.352, 8.073], [5.148, 1.307, 8.073], [5.148, 6.352, 8.073], [2.789, 4.288, 8.456], [2.789, 9.333, 8.456], [7.807, 4.288, 8.456], [7.807, 9.333, 8.456], [3.814, 2.564, 9.026], [3.814, 7.609, 9.026], [8.832, 2.564, 9.026], [8.832, 7.609, 9.026], [1.154, 5.08, 9.335], [1.154, 0.035, 9.335], [6.172, 5.08, 9.335], [6.172, 0.035, 9.335], [2.147, 1.83, 9.875], [2.147, 6.874, 9.875], [7.165, 1.83, 9.875], [7.165, 6.874, 9.875], [4.814, 3.781, 10.414], [4.814, 8.826, 10.414], [9.832, 3.781, 10.414], [9.832, 8.826, 10.414], [4.814, 1.258, 10.576], [4.814, 6.303, 10.576], [9.832, 1.258, 10.576], [9.832, 6.303, 10.576], [2.16, 4.344, 11.126], [2.15, 9.389, 11.113], [7.179, 4.305, 11.068], [7.173, 9.367, 11.076], [1.155, 2.526, 11.646], [1.134, 7.576, 11.635], [6.177, 2.542, 11.647], [6.176, 7.612, 11.667], [3.833, 5.092, 11.964], [3.814, 0.032, 11.966], [8.843, 5.025, 11.957], [8.846, 0.018, 11.962], [2.833, 1.825, 12.517], [2.793, 6.842, 12.548], [7.821, 1.738, 12.526], [7.76, 6.724, 12.529], [0.185, 3.791, 12.937], [0.134, 8.832, 12.91], [5.138, 3.811, 12.893], [5.077, 8.808, 12.962], [0.149, 1.256, 13.342], [0.115, 6.288, 13.25], [5.167, 1.235, 13.336], [5.121, 6.311, 13.473], [2.892, 4.361, 13.829], [2.816, 9.389, 13.801], [7.791, 4.148, 13.663], [7.661, 9.135, 13.598], [3.847, 2.607, 14.279], [3.696, 7.627, 14.348], [8.836, 2.539, 14.315], [8.854, 7.628, 14.22], [1.198, 5.082, 14.521], [1.222, 0.086, 14.689], [6.264, 5.027, 14.601], [6.164, -0.07, 14.558], [2.234, 1.816, 15.14], [1.94, 6.888, 15.09], [7.52, 1.283, 15.15], [7.736, 6.342, 15.236], [5.441, 3.316, 15.276], [5.096, 8.599, 15.578], [-0.072, 3.831, 15.404], [-0.267, 9.002, 15.333], [12.7, 12.222, 17.146], [10.055, 11.549, 17.242], [17.439, 10.956, 17.178], [14.686, 10.297, 17.142], [13.406, 14.944, 17.232], [10.724, 14.24, 17.248], [8.039, 13.594, 17.274], [15.403, 12.96, 17.234], [14.093, 17.591, 17.206], [11.481, 16.95, 17.146], [8.646, 16.309, 17.159], [16.028, 15.6, 17.271], [12.08, 9.562, 17.263], [9.414, 18.985, 17.279], [16.796, 18.296, 17.231], [14.266, 11.742, 19.273], [11.602, 11.085, 19.371], [8.916, 10.43, 19.336], [16.285, 9.767, 19.31], [14.94, 14.448, 19.37], [12.256, 13.768, 19.302], [9.582, 13.108, 19.39], [16.946, 12.453, 19.335], [15.631, 17.171, 19.397], [12.97, 16.511, 19.311], [10.236, 15.833, 19.272], [17.63, 15.137, 19.375], [13.628, 19.167, 19.38], [10.944, 18.467, 19.339], [8.24, 17.832, 19.311], [15.827, 11.295, 21.437], [13.15, 10.622, 21.437], [10.474, 9.95, 21.437], [7.798, 9.277, 21.437], [16.496, 13.986, 21.437], [13.819, 13.313, 21.437], [11.143, 12.64, 21.437], [8.467, 11.968, 21.437], [17.165, 16.676, 21.437], [14.488, 16.004, 21.437], [11.812, 15.331, 21.437], [9.136, 14.658, 21.437], [15.158, 18.694, 21.437], [12.481, 18.022, 21.437], [9.805, 17.349, 21.437], [12.704, 12.192, 23.624], [10.028, 11.519, 23.624], [17.388, 10.847, 23.624], [14.712, 10.174, 23.624], [13.373, 14.883, 23.624], [10.697, 14.21, 23.624], [8.021, 13.537, 23.624], [15.38, 12.865, 23.624], [14.042, 17.573, 23.624], [11.366, 16.901, 23.624], [8.69, 16.228, 23.624], [16.05, 15.555, 23.624], [12.035, 9.501, 23.624], [9.359, 18.918, 23.624], [16.719, 18.246, 23.624]]}, "run_times": ["search of a film's placings with PET-MAD (156 atoms): 150 s on 16 vCPUs (AMD EPYC).", "r²SCAN+rVV10 relaxation of a slab, 5 runs (60 to 156 atoms): 66 to 1,821 s each on 16 vCPUs (AMD EPYC, Intel Xeon).", "r²SCAN+rVV10 levels of a slab (156 atoms): 255 s on 16 vCPUs (Intel Xeon)."]}